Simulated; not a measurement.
{"formula": "ZnBeTe2", "space_group": "I-42d", "property": "piezoelectric response", "method": {"name": "r²SCAN+rVV10, from the Berry phases and stresses of strained cells, the Born charges and the vibrations at Γ, at 0 K, with the response to a field in r²SCAN", "program": "dft", "known_error": "In our tests of r²SCAN on three crystals like wurtzite, d₃₃ was 2 to 20% from the measured one, and a soft crystal's coefficients, or those whose electrons' and atoms' parts largely cancel, can be much further off."}, "notes": ["The coefficients are the independent ones of one domain, in Voigt's notation, with x along a and y in the plane of a and b. e is for a held strain, and d for a free crystal. Both change sign in the inverted crystal.", "The values leave out spin–orbit coupling.", "The remaining notes are on the crystal's structure and ground state.", "The gap in r²SCAN+rVV10 is typically 20 to 30% too narrow, by our tests.", "With spin–orbit coupling a gap in r²SCAN+rVV10 is usually too narrow, so it needn't be nearer the real one than the gap without."], "caution": "Some of these results are doubtful; see the notes after them.", "values": {"largest_longitudinal_e_C_per_m2": 0.12, "largest_longitudinal_d_pC_per_N": 1.5, "largest_shear_d_pC_per_N": 3.0, "size_of_hydrostatic_d_pC_per_N": 0.0, "largest_longitudinal_g_mV_m_per_N": 17.6, "largest_thickness_coupling_k2_percent": 0.2, "largest_shear_thickness_coupling_k2_percent": 0.4, "largest_clamped_film_e31f_C_per_m2": 0.13, "largest_harvesting_figure_GPa": 0.2, "e_C_per_m2": {"e14": -0.1, "e36": -0.13}, "d_pC_per_N": {"d14": -2.3, "d36": -3.0}, "elastic_constants_GPa": {"C11": 87.6, "C12": 42.0, "C13": 41.5, "C33": 84.8, "C44": 42.3, "C66": 42.8}}, "structure": {"cell": {"a": 5.872, "c": 11.636}, "sites": [["Zn", "4a", 0, 0, 0], ["Be", "4b", 0, 0, 0.5], ["Te", "8d", 0.276, 0.25, 0.125]], "relaxed_in": "r²SCAN+rVV10", "starting_structure": "a calculated one from the Alexandria database"}, "ground_state": {"method": "r²SCAN+rVV10", "program": "dft", "energy_above_hull_meV_per_atom": 6, "magnetic_order": "none"}, "notes_on_the_results": {"notes": ["The longitudinal e is largest in size along (x, y, z) = (0.58, 0.58, 0.58), at −0.12 C/m². Of that, −0.69 comes from the electrons with the atoms held, and +0.57 from the atoms' shifts.", "A plate's most nearly longitudinal thickness vibration has a coupling k² of up to 0.2%, with the plate's normal along (x, y, z) = (0.57, 0.57, 0.59). Along it, the static permittivity with the cell held is 9.4, and the stiffness against stretching is 113 GPa. A shear thickness vibration's k² is up to 0.4%, with the normal along (x, y, z) = (0.70, 0.00, 0.71). Its motion is along (x, y, z) = (0.00, 1.00, 0.00), with an e of 0.11 C/m² in size and a stiffness at zero field of 42.6 GPa. The static permittivity along that normal is 9.3.", "In a film that its substrate holds in the plane, the transverse coefficient e₃₁,f, which is the charge on its faces for a stretch in the plane, is up to 0.13 C/m² in size, with the film's normal along c. With that normal, e₃₁,f is −0.13 C/m² for a stretch along (x, y, z) = (0.71, 0.71, 0.00), against +0.13 for one across that. Of the −0.13, −0.61 comes from the electrons with the atoms held, and +0.48 from the atoms' shifts. The harvesting figure e₃₁,f²/ε is up to 0.20 GPa, with the normal along c, where the film's relative permittivity is 9.3.", "In size, the largest longitudinal d is 1.5 pC/N, along (x, y, z) = (0.58, 0.58, 0.58). The largest voltage coefficient g of a plate with electrodes on its faces, which is d over the free crystal's permittivity, both along its normal, is 17.6 mV m/N, along (x, y, z) = (0.58, 0.58, 0.58). The largest shear coefficient of any cut is 3.0 pC/N in size, with the field along c, and the shear in the plane normal to the field. The crystal isn't polar, so an equal pressure on all sides gives no polarisation.", "The electrons' and the atoms' parts largely cancel, so e and the figures that follow from it are rough."]}, "run_times": {"this_property": ["r²SCAN+rVV10 finite-difference Γ-point phonons with their ground state (8 atoms, 75 k-points): 35 s on 16 vCPUs (AMD EPYC).", "r²SCAN DFPT permittivity and Born charges with their ground state (8 atoms, 75 k-points, 7×7×7 k-mesh for the density and further k-points of its own for the field's response): 83 s on 4 vCPUs (AMD EPYC).", "r²SCAN+rVV10 single point with Berry-phase polarisation, 5 runs (8 atoms, 5×5×5 k-mesh): 12 to 21 s each on 4 vCPUs (AMD EPYC), summing to 78 s.", "Together these used 20 vCPU-minutes."]}}